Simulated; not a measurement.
{"formula": "Be", "space_group": "P6_3/mmc", "property": "the optical frequencies, with the atoms that move in each", "method": {"name": "lattice dynamics at Γ, starting from the crystal as relaxed in r²SCAN0", "program": "our DFT code", "run_in": "r²SCAN0", "as_run": ["Our DFT code calculated the vibrations at Γ from displacements in r²SCAN0, for the relaxed crystal. No second code here has checked a metal's vibrations in a hybrid."], "in_general": "The harmonic frequencies at the zone centre of the primitive cell are calculated in the ground state's own method and magnetic order, for a metal or an insulator. They leave out the longitudinal shift, anharmonicity and the rest of the zone, so they can't show that a crystal is stable. Against 15 or more crystals' measurements, r²SCAN's and HSE06's highest frequency was typically 2 or 3% off, more if soft. Our DFT code gives the force constants, or VASP the forces on displaced atoms, from which our own scripts take them. The scripts impose the crystal's symmetry and the acoustic sum rule, and find the modes."}, "structure": {"cell": {"a": 2.264, "c": 3.554}, "sites": [["Be", "2c", "1/3", "2/3", 0.25]], "relaxed_in": "r²SCAN0", "starting_structure": "a measured one from the Crystallography Open Database"}, "values": {"lowest_optical_vibration_at_Γ_in_cm⁻¹": 489, "highest_vibration_at_Γ_without_the_longitudinal_shift_in_cm⁻¹": 727}, "notes_on_the_results": {"notes": ["Our DFT code calculated the vibrations at Γ from displacements in r²SCAN0, for the relaxed crystal. No second code here has checked a metal's vibrations in a hybrid.", "Optical vibrations at Γ in cm⁻¹: 489 (×2), 727.", "The root mean square of all the frequencies at Γ, with the three acoustic ones as zero, is 410 cm⁻¹."]}, "run_times": {"this_calculation": ["Our DFT code, r²SCAN0 finite-difference Γ-point phonons with their ground state (2 atoms, 15,979 k-points): 1.8 min on 32 vCPUs (AMD EPYC).", "Our DFT code, r²SCAN single point with band energies (2 atoms, 3,179 k-points, bands at 874 k-points): 2 s on 4 vCPUs (AMD EPYC).", "Together these used 56 vCPU-minutes."]}}